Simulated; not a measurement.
{"formula": "Cs4PbBr6", "space_group": "R-3c", "property": "the optical frequencies, with the atoms that move in each", "method": {"name": "lattice dynamics at Γ, starting from the crystal as relaxed in LDA", "program": "our DFT code", "run_in": "LDA", "as_run": ["Our DFT code calculated the vibrations at Γ by perturbation theory in LDA, for the relaxed crystal."], "in_general": "The harmonic frequencies at the zone centre of the primitive cell are calculated in the ground state's own method and magnetic order, for a metal or an insulator. They leave out the longitudinal shift, anharmonicity and the rest of the zone, so they can't show that a crystal is stable. Against 15 or more crystals' measurements, r²SCAN's and HSE06's highest frequency was typically 2 or 3% off, more if soft. Our DFT code gives the force constants, or VASP the forces on displaced atoms, from which our own scripts take them. The scripts impose the crystal's symmetry and the acoustic sum rule, and find the modes."}, "notes": ["Our DFT code calculated the vibrations at Γ by perturbation theory in LDA, for the relaxed crystal."], "structure": {"cell": {"a": 13.218, "c": 16.797}, "sites": [["Cs", "6a", 0, 0, 0.25], ["Cs", "18e", 0.3775, 0, 0.25], ["Pb", "6b", 0, 0, 0], ["Br", "36f", 0.0298, 0.1967, 0.3971]], "relaxed_in": "LDA", "starting_structure": "a measured one from the Crystallography Open Database"}, "values": {"lowest_optical_vibration_at_Γ_in_cm⁻¹": 22, "highest_vibration_at_Γ_without_the_longitudinal_shift_in_cm⁻¹": 129}, "notes_on_the_results": {"notes": ["Optical vibrations at Γ in cm⁻¹, each with the element that has the largest share of its kinetic energy: 22 (×2, 66% Cs), 37 (×2, 46% Pb), 37 (40% Pb), 39 (×2, 64% Cs), 40 (76% Cs), 42 (61% Cs), 43 (×2, 63% Cs), 44 (51% Cs), 46 (×2, 69% Cs), 48 (59% Cs), 49 (57% Br), 51 (65% Br), 51 (×2, 88% Cs), 53 (×2, 61% Cs), 59 (62% Br), 59 (58% Cs), 60 (×2, 61% Cs), 62 (×2, 77% Cs), 66 (78% Br), 68 (×2, 90% Br), 68 (×2, 77% Br), 69 (62% Cs), 73 (59% Br), 75 (×2, 53% Br), 77 (×2, 62% Br), 77 (87% Cs), 79 (×2, 88% Br), 80 (×2, 94% Br), 89 (×2, 66% Br), 89 (×2, 70% Br), 90 (98% Br), 90 (95% Br), 94 (58% Br), 99 (×2, 51% Br), 101 (54% Cs), 106 (36% Cs), 108 (57% Br), 110 (×2, 99% Br), 114 (×2, 59% Br), 115 (×2, 98% Br), 126 (99% Br), 129 (100% Br). In a polar crystal these are the transverse frequencies.", "Each element's frequency in cm⁻¹, if one of its atoms moved in every primitive cell, all in step, with the other atoms held, as a root mean square over sites and directions: Cs 60, Pb 76 and Br 83. The root mean square of all the frequencies at Γ, with the three acoustic ones as zero, is 75 cm⁻¹."]}, "run_times": {"this_calculation": ["Our DFT code, LDA DFPT Γ-point phonons with their ground state (22 atoms, 3×3×3 k-mesh): 35 s on 16 vCPUs (AMD EPYC)."]}}